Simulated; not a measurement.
{"material": "amorphous Si₅₀Al₃₄P₁₆ oxide", "family": "silicate glasses and oxynitrides", "design": {"base": "Si", "second": "Al", "second_percent": 34, "third": "P", "third_percent": 16, "fourth": null, "fourth_percent": 0, "nitrogen": 0}, "nominal_atomic_percent": {"Al": 11.68, "O": 65.64, "P": 5.5, "Si": 17.18}, "method": "One cell of this glass, which learned potentials quenched from the melt and DFT then relaxed. One cell's values scatter about the glass's. Springs kept the hot anions from pairing. So fast a quench leaves more disorder than a real glass has, and the composition may really crystallise or unmix. VASP then calculated the cells in r²SCAN+rVV10 at one k-point, without spin. A cell counts as relaxed if no force is over 0.15 eV/Å. A learned potential proposes how the ions follow a strain or a field, and directions in which it slides are pinned. That can leave one cell's modulus a fifth too high. The moduli are Voigt's averages, an upper bound. Neighbours are counted within 1.32 times the cation's usual distance to its three nearest anions, and their means are over the cations. The mean bond length averages each kind of bond's median. The formation energy is from the elements' crystals and molecules, whose runs had their own cutoff and k-meshes, with no correction. The electrons' responses are plain r²SCAN's. The spectrum is of independent electrons on a finer mesh, with the empty bands raised by HSE06's shift. Tauc's line is fitted where α is 30,000 to 200,000 per cm, and no gap is given where it ends well below the cells' lowest transitions. The index is at 633 nm, from ε∞ in a finite field, with that spectrum's dispersion.", "check_against_measurements": {"summary": "Against measurements on dense films and bulk glasses of oxides and oxynitrides, this method's mean error, and its root-mean-square error in a change, were: density 1% low and 5% (45 cases); Young's modulus 18% low and 21% (29 cases); index 1% high and 3% (34 cases); dielectric constant κ 3% low and 37% (76 cases); Tauc gap 13% low and 23% (31 cases, and 1 with no value). Over amorphous materials of all sorts, they were 1% high and 2% for 50 bond lengths, and 1% high and 13% for 53 coordination numbers. No formation energy or thermal conductivity was compared.", "properties": {"density": {"bar": "met", "least_change_taken_as_resolved": "12%"}, "Young's modulus": {"bar": "missed, with an error in a change of 21% (23% among films), against a bar of 11% and 64% for predicting no change", "least_change_taken_as_resolved": "26%"}, "refractive index": {"bar": "missed, with an error in a change of 4.1% among films, against a bar of 3.5% and 19% for predicting no change", "least_change_taken_as_resolved": "7%"}, "dielectric constant κ": {"bar": "missed, with an error in a change of 37% (45% among films), against a bar of 15% and 90% for predicting no change", "least_change_taken_as_resolved": "57%"}, "Tauc gap": {"bar": "missed, with an error in a change of 23%, against a bar of 9% and 39% for predicting no change", "least_change_taken_as_resolved": "26%"}, "mean bond length": {"bar": "missed, with an error in a change of 2.7% among films, against a bar of 2% and 22% for predicting no change", "least_change_taken_as_resolved": "4%"}, "mean coordination number": {"bar": "missed, with an error in a change of 13% (15% among films), against a bar of 10% and 69% for predicting no change", "least_change_taken_as_resolved": "17%"}}}, "atoms_in_the_cell": {"Al": 12, "O": 67, "P": 6, "Si": 17}, "density_g_per_cm3": 2.426, "youngs_modulus_gpa": 75.335, "mean_coordination": 4.086, "mean_bond_length_angstrom": 1.658, "formation_energy_ev_per_atom": -2.919, "static_dielectric_constant": 4.601, "refractive_index": 1.507, "tauc_gap_ev": 6.941, "bulk_modulus_gpa": 37.047, "shear_modulus_gpa": 32.442, "electronic_dielectric_constant": 2.244, "hse06_gap_between_levels_at_gamma_ev": 5.996, "failures": [], "structure_from_the_learned_potential": {"cubic_cell_side_angstrom": 11.203, "positions_angstrom": {"Al": [[5.504, 6.42, 2.738], [2.645, 5.486, 10.369], [8.253, 9.191, 7.535], [2.13, 1.92, 0.664], [7.502, 10.217, 4.966], [4.228, 2.872, 6.741], [1.27, 9.494, 5.286], [11.036, 5.234, 8.724], [9.158, 10.425, 2.097], [1.339, 7.743, 9.696], [4.042, 8.322, 10.392], [5.535, 5.42, 5.903]], "O": [[9.487, 1.415, 4.816], [4.311, 7.594, 3.207], [9.692, 10.41, 0.119], [4.303, 1.858, 9.788], [11.017, 4.637, 2.962], [10.714, 6.101, 7.224], [8.471, 8.207, 10.743], [6.889, 9.06, 6.164], [9.259, 5.823, 1.294], [8.372, 3.393, 8.562], [6.482, 0.276, 4.397], [8.909, 10.237, 8.794], [4.309, 5.287, 1.993], [4.182, 4.396, 6.06], [9.936, 5.655, 10.092], [3.838, 9.662, 0.168], [0.515, 7.959, 5.774], [1.31, 5.921, 9.318], [4.653, 9.294, 4.982], [3.091, 0.013, 8.757], [10.299, 0.333, 2.639], [4.951, 1.59, 5.838], [4.486, 1.518, 3.354], [5.691, 7.778, 10.438], [2.261, 9.942, 6.621], [7.576, 2.047, 6.571], [7.483, 10.573, 1.769], [7.375, 1.884, 1.297], [8.509, 10.791, 6.301], [0.754, 2.672, 1.384], [7.516, 5.955, 10.556], [9.607, 1.431, 9.922], [9.996, 1.577, 7.392], [2.326, 4.044, 3.033], [0.561, 2.219, 3.95], [2.84, 7.152, 10.777], [2.571, 0.411, 1.315], [9.405, 6.785, 3.599], [8.547, 4.323, 3.581], [6.516, 2.734, 4.213], [6.993, 4.698, 6.585], [5.151, 7.047, 6.301], [2.133, 4.984, 0.756], [7.373, 7.92, 8.442], [4.708, 9.451, 7.558], [10.974, 3.529, 8.808], [7.035, 7.33, 2.479], [3.922, 4.532, 9.663], [6.66, 4.273, 1.926], [4.25, 10.036, 2.707], [9.507, 8.252, 6.77], [3.536, 3.03, 1.059], [8.578, 3.853, 0.102], [6.136, 3.442, 10.686], [2.367, 8.968, 3.979], [0.339, 10.869, 4.843], [8.432, 9.327, 3.774], [5.653, 3.14, 8.109], [6.074, 5.368, 4.118], [0.076, 8.224, 10.893], [7.338, 0.23, 10.501], [9.53, 8.63, 1.774], [2.806, 8.71, 9.018], [0.316, 8.208, 8.276], [1.875, 1.793, 10.073], [5.213, 0.477, 0.887], [2.907, 2.31, 7.779]], "P": [[3.848, 8.953, 3.7], [3.136, 4.354, 1.728], [10.873, 7.632, 7.012], [8.85, 5.358, 11.064], [2.964, 1.497, 9.07], [5.51, 1.478, 4.394]], "Si": [[0.81, 3.344, 2.827], [7.133, 3.325, 0.705], [10.841, 0.864, 4.056], [8.882, 11.187, 10.048], [6.955, 4.097, 3.53], [4.968, 3.35, 9.631], [8.914, 1.16, 6.286], [9.601, 5.343, 2.895], [7.218, 3.374, 7.427], [8.461, 7.928, 2.922], [7.196, 7.551, 9.968], [9.86, 8.741, 0.115], [9.777, 2.498, 8.709], [3.152, 9.819, 7.889], [6.791, 0.427, 0.819], [5.337, 8.606, 6.327], [3.918, 10.786, 1.264]]}}, "structure_relaxed_by_dft": {"cubic_cell_side_angstrom": 11.212, "positions_angstrom": {"Al": [[5.494, 6.422, 2.734], [2.645, 5.484, 10.362], [8.266, 9.199, 7.535], [2.135, 1.914, 0.662], [7.502, 10.232, 4.976], [4.246, 2.884, 6.749], [1.273, 9.501, 5.301], [11.037, 5.241, 8.733], [9.144, 10.424, 2.096], [1.341, 7.749, 9.706], [4.044, 8.32, 10.416], [5.549, 5.43, 5.899]], "O": [[9.503, 1.424, 4.818], [4.314, 7.611, 3.199], [9.681, 10.417, 0.124], [4.33, 1.854, 9.793], [11.018, 4.633, 2.95], [10.714, 6.116, 7.238], [8.468, 8.208, 10.765], [6.896, 9.078, 6.182], [9.264, 5.83, 1.29], [8.379, 3.397, 8.573], [6.498, 0.295, 4.41], [8.906, 10.241, 8.803], [4.302, 5.279, 2.006], [4.203, 4.403, 6.059], [9.938, 5.657, 10.096], [3.869, 9.626, 0.228], [0.523, 7.968, 5.788], [1.305, 5.925, 9.323], [4.674, 9.285, 4.985], [3.098, 0.019, 8.773], [10.29, 0.317, 2.641], [4.955, 1.604, 5.833], [4.5, 1.51, 3.351], [5.69, 7.773, 10.422], [2.26, 9.956, 6.64], [7.585, 2.056, 6.569], [7.472, 10.577, 1.762], [7.373, 1.884, 1.295], [8.518, 10.804, 6.304], [0.757, 2.677, 1.363], [7.527, 5.959, 10.568], [9.609, 1.429, 9.93], [9.997, 1.581, 7.401], [2.322, 4.04, 3.022], [0.561, 2.203, 3.926], [2.842, 7.147, 10.777], [2.564, 0.398, 1.304], [9.402, 6.791, 3.6], [8.547, 4.329, 3.576], [6.51, 2.747, 4.21], [7.006, 4.71, 6.587], [5.167, 7.052, 6.325], [2.144, 4.986, 0.745], [7.405, 7.912, 8.444], [4.708, 9.46, 7.569], [10.983, 3.533, 8.82], [7.029, 7.323, 2.466], [3.928, 4.53, 9.663], [6.663, 4.288, 1.919], [4.244, 10.063, 2.742], [9.527, 8.271, 6.773], [3.536, 3.028, 1.058], [8.59, 3.857, 0.105], [6.151, 3.451, 10.687], [2.38, 8.98, 4.008], [0.329, 10.866, 4.848], [8.408, 9.332, 3.769], [5.666, 3.144, 8.109], [6.072, 5.383, 4.119], [0.073, 8.233, 10.898], [7.333, 0.235, 10.504], [9.524, 8.635, 1.776], [2.803, 8.737, 9.051], [0.321, 8.215, 8.283], [1.901, 1.799, 10.08], [5.205, 0.481, 0.885], [2.936, 2.309, 7.794]], "P": [[3.855, 8.962, 3.711], [3.133, 4.351, 1.722], [10.884, 7.643, 7.022], [8.86, 5.359, 11.072], [2.992, 1.499, 9.082], [5.519, 1.487, 4.395]], "Si": [[0.803, 3.342, 2.813], [7.14, 3.33, 0.704], [10.846, 0.854, 4.053], [8.88, 11.195, 10.055], [6.952, 4.111, 3.526], [4.986, 3.354, 9.634], [8.923, 1.165, 6.286], [9.604, 5.348, 2.892], [7.232, 3.382, 7.429], [8.452, 7.929, 2.92], [7.205, 7.548, 9.97], [9.863, 8.747, 0.113], [9.785, 2.501, 8.721], [3.153, 9.831, 7.908], [6.784, 0.431, 0.816], [5.347, 8.613, 6.343], [3.921, 10.792, 1.285]]}}, "run_times": ["melt and quench on the learned potential PET-MAD-S 1.6 (with VASP's single points, to correct its pressure), 6 runs (96 to 102 atoms): 3,460 to 9,320 s each on 4 vCPUs (AMD EPYC, Intel Xeon).", "r²SCAN+rVV10 relaxation in VASP, 6 runs (96 to 102 atoms): 373 to 1,017 s each on 16 vCPUs (AMD EPYC).", "r²SCAN response to a field in VASP, 4 runs (96 to 102 atoms): 515 to 1,625 s each on 16 vCPUs (AMD EPYC, Intel Xeon).", "r²SCAN+rVV10 force constants in VASP, 4 runs (96 to 102 atoms): 367 to 770 s each on 16 vCPUs (AMD EPYC, Intel Xeon).", "r²SCAN+rVV10 elastic constants in VASP, 6 runs (96 to 102 atoms): 689 to 1,174 s each on 16 vCPUs (AMD EPYC, Intel Xeon).", "HSE06 levels in VASP, 4 runs (96 to 102 atoms): 126 to 177 s each on 16 vCPUs (AMD EPYC, Intel Xeon).", "r²SCAN optical spectrum in VASP, 4 runs (96 to 102 atoms): 908 to 1,026 s each on 16 vCPUs (AMD EPYC).", "r²SCAN response to a field in VASP (again, by damped steps, as the Born charges had missed their sum rule) (96 atoms): 2,091 s on 16 vCPUs (AMD EPYC)."]}